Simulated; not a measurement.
{"material": "amorphous SiO₂/largely crystalline HfO₂ with an oxide layer of 75% Nd and 25% Mo", "family": "dipole layers between amorphous silica and largely crystalline hafnia", "design": {"dopant": "Nd", "codopant": "Mo", "share": 25}, "added_cations_1e14_per_cm2": {"Mo": 1.81, "Nd": 5.44}, "method": "Learned potentials made this structure. NEP89 quenched the two films, and PET-MAD relaxed them, and then, with every mass set to 25 u, melted the middle of the stack at 5000 K, held it at 3200 K for 4.5 ps, cooled it to 1400 K in 9 ps and then to 100 K, and relaxed it. r²SCAN in our DFT code at 500 eV (PAW, Γ point, dipole correction) then relaxed it for up to 12 steps, towards 0.12 eV/Å. Atoms tagged 0 stayed where the potentials put them, and those tagged 2 moved as one body. The undoped stacks' and crystalline oxides' values were calculated beforehand in our DFT code, with the same PAW files. A threshold shift is the vacuum step of a blank, which is the same stack with a layer of HfO₂, less this stack's. The learned potential is poor for open 4f shells, so it melted La in place of Nd, and only the DFT relaxation tells the two apart. There Nd is trivalent, with its 4f electrons held in the core, so their levels are left out of the gap.", "check_against_measurements": "This method missed its check: for six elements, differences between mean shifts were 0.32 V off, where 0.25 was allowed and predicting no change gives 0.44. That supports a large change's direction, and not its size. The other quantities are unchecked. No measured shift was compared for Mo. No measured shift was compared for Nd.", "limits": "There is no silicon channel, gate metal or fixed charge, and the layer was put at the interface by hand. The potentials have no explicit long-range electrostatics. PET-MAD's energies favour large dipoles more than r²SCAN's do, so it probably exaggerates differences between layers. The slab's free faces can set its gap. The melt's height is fixed by an assumed volume for each oxide, which the added thickness mostly repeats.", "note": "This is one small glass. Its step scatters from glass to glass by 0.6 to 1.2 V, depending on the layer, so only the mean of many is a prediction. A state's shares are as our DFT code divides it among the atoms, and another division would give other shares.", "caution": "Some of these results are doubtful; see the notes after them.", "zero_of_the_shifts": "The blank only adds HfO₂ to HfO₂, which should shift nothing, yet its vacuum step lies 0.26 ± 0.05 V from that of the stack with no layer, for an unknown cause. So the zero of these shifts is unsure by about that much, and those from the blank were mostly more negative than the measured ones.", "threshold_shift_of_all_cells_V": {"mean": -0.444, "standard_error": 0.076, "cells": 126, "mean_from_the_stack_with_no_layer": -0.181}, "r2SCAN": {"vacuum_step_hafnia_less_silica_eV": 1.207, "slab_gap_eV": 1.931, "highest_filled_state_shares": {"Si": 0.0, "O": 0.95, "Hf": 0.05, "Nd": 0.0, "Mo": 0.0}, "lowest_empty_state_shares": {"Si": 0.0, "O": 0.38, "Hf": 0.03, "Nd": 0.03, "Mo": 0.55}, "threshold_shift_V": -3.289, "largest_force_left_eV_per_angstrom": 0.062, "dopants": {"Mo": {"effective_coordination_number": 3.95, "oxygen_bond_angstrom": 1.783, "share_of_its_oxygens_on_Si": 0.22, "share_of_its_oxygens_on_Hf": 0.11}, "Nd": {"effective_coordination_number": 5.61, "oxygen_bond_angstrom": 2.393, "share_of_its_oxygens_on_Si": 0.35, "share_of_its_oxygens_on_Hf": 0.5}}, "Si_O_Si_bridges": 43, "oxygens_on_one_Si": 10, "O_O_bonds": 0}, "structure_from_the_learned_potentials": {"cell_angstrom": [10.5, 10.5, 30.0], "elements": "Si Si Si O O Si O Si O O O O O Si O Si O Si O O O Si O O Si O O O O O Si Si Si O Si Si O Si O O O O Si O Si O O O O O Si Si O O O Si Si O O O Si O O Si O O O O O O O O Hf O O O Hf O O O O O O O O O O O Hf Hf O O O O Hf O Hf Hf Hf Hf Hf O O O O Hf O Hf O Hf Hf O O O O Hf O O Hf O Hf Hf Hf O O Hf Hf O Hf Hf O O O O Hf O O O O O O O O O O O O O O O Nd O O O O Nd Nd Nd O Nd Mo O Nd O O Mo O", "tags": "10000010011110101010001000001111110011000001101000111111111011110110100012221221221222211111122111212121121212221121112221122111221221211122122111111111111111111111111", "positions_angstrom": [[4.887, 4.652, 11.215], [4.351, 6.326, 8.93], [2.448, 8.462, 8.081], [2.838, 4.144, 6.241], [7.627, 9.33, 5.383], [5.653, 1.527, 7.83], [5.09, 0.848, 9.155], [7.677, 0.293, 6.078], [6.146, 0.677, 6.511], [9.189, 4.07, 9.672], [8.899, 4.788, 17.34], [4.208, 5.993, 10.526], [10.196, 6.494, 15.267], [7.079, 5.138, 6.183], [7.232, 9.586, 10.723], [1.261, 4.443, 6.491], [1.206, 3.469, 10.483], [0.442, 7.311, 6.432], [4.504, 9.631, 10.92], [1.574, 8.473, 6.698], [0.241, 3.421, 5.69], [9.214, 2.897, 6.006], [8.538, 4.51, 12.038], [8.537, 1.519, 5.347], [8.112, 7.9, 6.013], [5.745, 7.101, 8.772], [7.882, 7.853, 7.634], [10.353, 6.924, 7.882], [9.649, 1.198, 17.11], [9.537, 10.18, 11.971], [0.109, 7.46, 9.392], [8.823, 9.89, 10.527], [7.04, 7.678, 13.825], [0.312, 6.033, 10.237], [7.291, 6.694, 8.623], [4.309, 4.074, 6.919], [6.893, 8.208, 15.316], [5.931, 9.563, 11.715], [3.362, 9.729, 8.429], [4.557, 2.524, 7.232], [8.149, 4.062, 5.622], [8.451, 0.153, 7.495], [8.473, 1.536, 8.364], [9.528, 8.556, 9.923], [3.829, 0.084, 9.766], [7.405, 5.312, 7.775], [1.483, 8.308, 9.387], [3.285, 7.091, 7.995], [7.002, 2.208, 8.434], [9.685, 7.836, 5.579], [6.127, 4.746, 14.022], [7.969, 4.775, 10.574], [7.958, 6.347, 10.056], [3.85, 3.408, 11.02], [5.899, 4.182, 18.405], [9.457, 9.378, 13.43], [1.284, 3.201, 13.944], [8.96, 0.884, 9.817], [0.312, 8.6, 13.89], [4.376, 4.826, 8.354], [2.448, 2.598, 11.146], [6.385, 4.302, 10.55], [1.958, 2.364, 12.679], [0.286, 4.459, 9.57], [0.984, 4.418, 8.11], [2.733, 1.135, 10.398], [5.977, 8.292, 12.718], [9.368, 2.627, 7.604], [6.086, 0.45, 12.632], [7.318, 6.586, 5.449], [1.026, 5.926, 5.853], [5.529, 4.662, 5.994], [0.979, 10.059, 20.501], [3.794, 6.434, 22.831], [6.281, 1.187, 24.59], [3.794, 9.933, 22.832], [6.031, 2.983, 20.273], [6.323, 6.434, 22.633], [1.076, 6.43, 22.654], [5.091, 4.582, 20.949], [6.28, 4.685, 24.587], [3.481, 1.18, 24.651], [5.324, 1.12, 20.89], [8.721, 8.182, 24.653], [1.035, 4.68, 24.61], [6.281, 8.19, 24.583], [9.05, 2.927, 22.838], [5.113, 8.376, 20.894], [6.482, 9.88, 20.406], [4.157, 8.188, 19.218], [0.229, 8.11, 20.926], [10.346, 4.638, 21.045], [7.156, 6.046, 13.83], [6.323, 9.941, 22.629], [2.332, 6.431, 24.234], [1.201, 9.849, 15.953], [1.185, 6.217, 20.6], [9.044, 4.685, 19.334], [10.168, 1.178, 23.133], [9.306, 1.424, 19.094], [7.574, 9.932, 24.218], [0.035, 6.294, 18.959], [1.077, 9.932, 22.652], [1.5, 2.602, 15.465], [2.334, 4.438, 20.38], [2.332, 2.929, 24.233], [1.61, 4.779, 13.957], [10.165, 4.678, 23.136], [7.891, 6.251, 19.491], [7.573, 6.431, 24.22], [2.332, 9.931, 24.234], [9.05, 9.93, 22.836], [10.252, 1.291, 20.985], [2.451, 1.151, 20.966], [6.325, 2.93, 22.63], [1.273, 2.786, 20.535], [9.911, 9.91, 19.206], [7.383, 8.473, 18.236], [7.573, 2.928, 24.219], [3.481, 8.181, 24.65], [4.912, 4.683, 23.114], [1.214, 1.105, 16.825], [4.006, 4.997, 19.212], [1.078, 2.925, 22.651], [3.796, 2.932, 22.834], [8.98, 7.988, 19.4], [3.546, 0.824, 19.225], [5.508, 4.926, 15.488], [4.911, 8.185, 23.112], [4.913, 1.183, 23.113], [2.948, 6.735, 19.89], [1.037, 8.182, 24.61], [8.719, 4.678, 24.651], [1.324, 1.174, 18.871], [10.166, 8.181, 23.136], [0.055, 3.246, 18.861], [2.525, 9.393, 19.417], [4.861, 6.645, 18.208], [1.037, 1.183, 24.61], [8.723, 1.178, 24.652], [8.041, 3.031, 19.926], [9.051, 6.43, 22.841], [3.48, 4.682, 24.648], [4.182, 2.716, 19.198], [5.07, 4.928, 12.784], [8.831, 10.495, 14.387], [6.857, 3.302, 13.925], [1.789, 7.256, 16.624], [10.162, 3.217, 13.721], [9.716, 8.37, 17.024], [8.415, 2.105, 12.961], [4.121, 2.272, 14.237], [7.452, 0.672, 19.045], [7.996, 8.739, 20.863], [3.225, 1.124, 17.202], [10.167, 5.79, 13.14], [6.895, 6.187, 17.191], [7.725, 10.088, 16.723], [3.864, 10.014, 14.266], [4.529, 3.08, 16.664], [4.98, 0.774, 14.199], [5.92, 0.886, 15.711], [0.737, 4.889, 16.85], [5.037, 9.978, 18.774], [2.926, 4.488, 17.551], [0.511, 8.136, 15.872], [8.499, 8.066, 13.14]]}, "structure_after_r2SCAN": {"cell_angstrom": [10.5, 10.5, 30.0], "elements": "Si Si Si O O Si O Si O O O O O Si O Si O Si O O O Si O O Si O O O O O Si Si Si O Si Si O Si O O O O Si O Si O O O O O Si Si O O O Si Si O O O Si O O Si O O O O O O O O Hf O O O Hf O O O O O O O O O O O Hf Hf O O O O Hf O Hf Hf Hf Hf Hf O O O O Hf O Hf O Hf Hf O O O O Hf O O Hf O Hf Hf Hf O O Hf Hf O Hf Hf O O O O Hf O O O O O O O O O O O O O O O Nd O O O O Nd Nd Nd O Nd Mo O Nd O O Mo O", "tags": "10000010011110101010001000001111110011000001101000111111111011110110100012221221221222211111122111212121121212221121112221122111221221211122122111111111111111111111111", "positions_angstrom": [[4.9, 4.677, 11.201], [4.351, 6.326, 8.93], [2.448, 8.462, 8.081], [2.838, 4.144, 6.241], [7.627, 9.33, 5.383], [5.653, 1.527, 7.83], [5.094, 0.839, 9.138], [7.677, 0.293, 6.078], [6.146, 0.677, 6.511], [9.191, 4.101, 9.604], [9.034, 4.997, 17.154], [4.187, 6.005, 10.514], [10.433, 6.641, 15.14], [7.079, 5.138, 6.183], [7.25, 9.649, 10.666], [1.261, 4.443, 6.491], [1.22, 3.468, 10.451], [0.442, 7.311, 6.432], [4.535, 9.66, 10.921], [1.574, 8.473, 6.698], [0.241, 3.421, 5.69], [9.214, 2.897, 6.006], [8.569, 4.46, 11.975], [8.537, 1.519, 5.347], [8.112, 7.9, 6.013], [5.745, 7.101, 8.772], [7.882, 7.853, 7.634], [10.353, 6.924, 7.882], [9.808, 1.321, 16.897], [9.589, 10.289, 11.897], [0.1, 7.467, 9.398], [8.841, 9.935, 10.5], [7.18, 7.742, 13.737], [0.305, 6.042, 10.239], [7.291, 6.694, 8.623], [4.309, 4.074, 6.919], [7.084, 8.256, 15.229], [5.977, 9.643, 11.704], [3.362, 9.729, 8.429], [4.557, 2.524, 7.232], [8.149, 4.062, 5.622], [8.451, 0.153, 7.495], [8.473, 1.536, 8.364], [9.529, 8.585, 9.896], [3.836, 0.088, 9.771], [7.405, 5.312, 7.775], [1.484, 8.299, 9.381], [3.285, 7.091, 7.995], [7.002, 2.208, 8.434], [9.685, 7.836, 5.579], [6.247, 4.844, 13.951], [7.974, 4.768, 10.546], [7.98, 6.357, 10.042], [3.874, 3.424, 11.0], [6.081, 4.417, 18.233], [9.57, 9.463, 13.34], [1.353, 3.367, 13.825], [9.001, 0.919, 9.78], [0.46, 8.767, 13.738], [4.376, 4.826, 8.354], [2.47, 2.616, 11.126], [6.377, 4.346, 10.482], [1.987, 2.373, 12.651], [0.286, 4.467, 9.575], [0.984, 4.418, 8.11], [2.749, 1.158, 10.366], [6.072, 8.36, 12.678], [9.368, 2.627, 7.604], [6.147, 0.548, 12.576], [7.318, 6.586, 5.449], [1.026, 5.926, 5.853], [5.529, 4.662, 5.994], [1.156, 10.261, 20.306], [3.973, 6.654, 22.634], [6.46, 1.408, 24.394], [3.973, 10.154, 22.636], [6.204, 3.204, 20.107], [6.502, 6.654, 22.437], [1.255, 6.65, 22.458], [5.251, 4.795, 20.756], [6.459, 4.905, 24.391], [3.661, 1.4, 24.454], [5.513, 1.341, 20.698], [8.9, 8.402, 24.457], [1.215, 4.901, 24.414], [6.46, 8.41, 24.387], [9.23, 3.147, 22.642], [5.286, 8.594, 20.696], [6.644, 10.088, 20.252], [4.321, 8.401, 19.024], [0.41, 8.305, 20.716], [10.524, 4.834, 20.837], [7.307, 6.108, 13.65], [6.502, 10.161, 22.433], [2.512, 6.651, 24.037], [1.407, 10.049, 15.767], [1.368, 6.415, 20.416], [9.213, 4.849, 19.141], [10.347, 1.399, 22.937], [9.481, 1.598, 18.878], [7.753, 10.152, 24.022], [0.244, 6.456, 18.743], [1.257, 10.152, 22.456], [1.604, 2.908, 15.374], [2.495, 4.639, 20.138], [2.512, 3.15, 24.037], [1.684, 4.917, 13.57], [10.344, 4.899, 22.94], [8.095, 6.42, 19.362], [7.753, 6.652, 24.024], [2.512, 10.151, 24.038], [9.229, 10.15, 22.64], [10.425, 1.504, 20.773], [2.637, 1.376, 20.745], [6.504, 3.15, 22.434], [1.439, 2.995, 20.351], [10.09, 10.096, 19.023], [7.593, 8.559, 18.026], [7.752, 3.148, 24.023], [3.66, 8.401, 24.453], [5.091, 4.904, 22.918], [1.388, 1.309, 16.646], [4.183, 5.231, 19.028], [1.257, 3.145, 22.455], [3.975, 3.152, 22.638], [9.164, 8.165, 19.242], [3.73, 1.027, 19.018], [5.685, 5.123, 15.41], [5.09, 8.405, 22.916], [5.092, 1.404, 22.917], [3.14, 6.954, 19.751], [1.216, 8.403, 24.414], [8.899, 4.898, 24.455], [1.48, 1.359, 18.667], [10.346, 8.402, 22.939], [0.241, 3.452, 18.621], [2.7, 9.613, 19.212], [5.013, 6.865, 18.013], [1.216, 1.403, 24.414], [8.902, 1.398, 24.456], [8.207, 3.188, 19.707], [9.23, 6.651, 22.645], [3.659, 4.903, 24.452], [4.4, 2.914, 18.984], [5.142, 4.979, 12.747], [8.904, 10.567, 14.295], [6.905, 3.364, 13.891], [1.981, 7.445, 16.532], [10.221, 3.36, 13.68], [9.913, 8.604, 16.836], [8.503, 2.15, 13.075], [4.217, 2.39, 14.226], [7.654, 0.794, 18.805], [8.177, 8.962, 20.665], [3.405, 1.344, 16.998], [10.157, 5.833, 13.097], [7.062, 6.379, 17.099], [7.927, 10.217, 16.607], [4.043, 10.109, 14.288], [4.717, 3.301, 16.579], [5.109, 0.911, 14.199], [6.163, 1.016, 15.628], [0.908, 5.151, 16.787], [5.224, 10.18, 18.588], [3.129, 4.692, 17.362], [0.727, 8.321, 15.723], [8.63, 8.139, 13.023]]}, "notes_on_the_results": {"known_limit": "Where our DFT code holds a lanthanide's 4f shell in the core, it uses pslibrary's PAW files with an added f projector. That projector was set by agreement with VASP, so a repeat in VASP isn't wholly independent. "}, "run_times": ["melt and quench of 2 cells with the learned potential PET-MAD, 64 runs (167 atoms): 3,159 to 6,174 s each on 4 vCPUs (AMD EPYC).", "r²SCAN relaxation in our DFT code, 128 runs (167 atoms): 173 to 892 s each on 16 vCPUs (AMD EPYC, Intel Xeon).", "HSE06 single point in our DFT code, 4 runs (167 atoms): 528 to 905 s each on 16 vCPUs (AMD EPYC)."]}